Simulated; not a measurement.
{"formula": "In2SnSe5", "space_group": "P1", "property": "effective masses", "method": {"name": "r²SCAN+rVV10 without spin–orbit coupling or phonons, as the bare bands' conductivity masses, averaged over each edge's carriers at 300 K", "program": "The DFT code and BoltzTraP2 26.3.1", "known_error": "In our tests against HSE06 with spin–orbit coupling, r²SCAN's mean masses were 8% off for the electrons of 12 semiconductors and 13% off for the holes of nine, which were mostly too light."}, "notes": ["A carrier's mass is the harmonic mean over directions.", "The distance to the next band is the least at one k-point, among the states within 0.1 eV of the edge.", "Spin–orbit coupling on its heavy atoms can change the masses markedly.", "The remaining notes are on the crystal's structure and ground state.", "The gap in r²SCAN+rVV10 is typically 20 to 30% too narrow, by our tests."], "structure": {"cell": {"a": 6.569, "b": 6.496, "c": 6.997, "alpha": 70.4, "beta": 70.43, "gamma": 69.76}, "sites": [["In", "1a", 0, 0, 0], ["In", "1a", 0.4419, 0.3858, 0.8248], ["Sn", "1a", 1.0078, 0.5874, 0.5747], ["Se", "1a", 0.0105, 0.6144, 0.9385], ["Se", "1a", 0.2162, 0.8541, 0.2907], ["Se", "1a", 0.2765, 0.1749, 0.6564], ["Se", "1a", 0.6005, 0.213, 0.1382], ["Se", "1a", 0.6604, 0.6114, 0.4888]], "relaxed_in": "r²SCAN+rVV10", "starting_structure": "a calculated one from the Alexandria database"}, "values": {"electron_mass_mₑ": 0.21, "electron_masses_by_direction_mₑ": {"at 15° from a": 0.18, "at 13° from the normal to the ab plane": 0.19, "at 23° from [1−10]": 0.31}, "electron_density_of_states_mass_mₑ": 0.21, "effective_density_of_conduction_states_at_300_K_per_cm3": 2.3e+18, "conduction_bottom_at": "Γ", "distance_to_the_next_conduction_band_eV": 1.22, "hole_mass_mₑ": 0.91, "hole_masses_by_direction_mₑ": {"at 13° from [11−1]": 0.38, "at 22° from [1−1−1]": 2.3, "at 19° from [1−11]": 4.9}, "hole_density_of_states_mass_mₑ": 1.6, "effective_density_of_valence_states_at_300_K_per_cm3": 5e+19, "valence_top_at": "Γ", "distance_to_the_next_valence_band_eV": 0.2}, "ground_state": {"method": "r²SCAN+rVV10", "program": "dft", "energy_above_hull_meV_per_atom": 112, "magnetic_order": "none"}, "run_times": {"this_property": ["r²SCAN+rVV10 single point with band energies, 5 runs (8 atoms, 36 k-points): from 14 s (bands at 122 k-points) to 20 s (bands at 264 k-points) on 16 vCPUs (AMD EPYC), summing to 89 s.", "BoltzTraP2, band interpolation and Boltzmann transport (8 atoms, 3 bands, 657 irreducible k-points): 11 s on 4 vCPUs (AMD EPYC).", "Together these used 24 vCPU-minutes."]}}